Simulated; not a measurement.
{"property": "hyperfine couplings of a paramagnetic defect, as ESR and ENDOR would see them", "host": "wurtzite ZnO", "formula": "ZnO", "defect": "Li on a site of Zn next to Li on a site of Zn", "symbol": "Li_Zn–Li_Zn", "charge": -1, "spin_S": "1/2", "method": "Every coupling is calculated by DFT, and not measured, in the plane-wave PAW program VASP 6.6.1 (a patched build), with the tensors as in Szász, Hornos, Marsman and Gali (Phys. Rev. B 88, 075202). Each is under its method's name: the screened hybrid HSE06; DD-PBE0, an unscreened hybrid with a share of 1/ε∞ = 0.229 of exact exchange (with ε∞ from r²SCAN in our DFT code); the meta-GGA r²SCAN; or the GGA PBEsol. With less exact exchange a trapped carrier tends to spread further. The cell has 140 sites, on r²SCAN's lattice from our DFT code, with the Γ point alone, a cutoff of 435 eV and the PAW files Li_sv_GW, O and Zn_GW. The starting structure and the spin came from an earlier search over sites, shapes and spins, in r²SCAN and HSE06 in our DFT code. HSE06 relaxed it at that spin, aiming at forces under 0.05 eV/Å. Each method was then made self-consistent at that one structure and spin, from HSE06's orbitals. To show the one k-point's error, which is probably smaller in the hybrids, PBEsol was also run on a 2×2×2 Monkhorst–Pack mesh. The contact term includes VASP's perturbative term for the core's polarisation at O, which VASP finds with a GGA's potential in every method. It leaves out the frozen core's polarisation at Zn. The calculation is scalar-relativistic, with no spin–orbit coupling, and so has no g shift and no orbital term. It has no vibrations either. Nuclear spins, moments and abundances are from EasySpin's table, after Stone (IAEA INDC(NDS)-0658 and 0650). For Zn the quadrupole moment is from Stone's later table (INDC(NDS)-0833).", "lab_check": "For nuclei other than transition-metal guests' own, the method passed its check against 73 measured couplings of 45 centres: HSE06's median error in a coupling's size was 7%, with 65 within 30%. DD-PBE0's was 7%, r²SCAN's 10% and PBEsol's 19%. HSE06's median error in 16 measured quadrupole couplings' sizes was 8%, and 58 of 71 centres had the point group of their source's model. Signs weren't checked, and many of the measured values were read from abstracts or from others' tables. Another 8 measured centres have no finished calculation.", "known_error": "In tests in HSE06 on a few centres, the largest coupling of the atom with the most spin changed by up to 7% in a cell twice as large (5 centres, in SiC, AlN, Si₃N₄ and HfO₂), by up to 3% with a higher cutoff and finer grids (9 centres), and by under 1% when relaxed further (10). In the first two of those tests, weaker couplings changed by up to 11% and 6%. All of those were at the Γ point. For five more centres in smaller cells of InGaZnO₄, In₂O₃ and ZnO, three of them at a mean-value point, the higher cutoff and finer grids changed none by over 4%. In narrower gaps the spin reaches further, and the errors are larger: for Se⁺ in Si, in PBEsol, 512 sites on a mesh changed the nearest Si's coupling by about 20%, and a weaker one by over a factor of two. Each PAW file was tested on a few small radicals or free ions, against all-electron X2C in PySCF in the same functional, with the coupling's operator by our own code. Each isotope below has VASP's error in a for the worst test with s-like spin, and for the worst with pure p or d spin, whose a comes from polarisation alone, where there was such a test. Those errors are percentages of the all-electron HSE06 value, and a positive one lies on the side away from zero. With p or d spin, much of r²SCAN's and PBEsol's difference from HSE06 in a is this error in the core's treatment, so b and the atoms' spins compare the functionals more fairly. The field gradients weren't tested in that way. Quadrupole couplings of B, Zn, Ga, Ge and In may be somewhat off. Searching 61 defects again, with three times the random moves, found a lower state at 7 of their 183 stable charges (4%).", "definitions": "Couplings are for H = S·A·I, with the state's whole spin S, and include the sign of the isotope's magnetic moment. The isotropic part a is the contact term. The axial part b is half of the dipolar principal value of largest size, so an axial tensor has a + 2b along its axis and a − b across it. At g = 2, 28.0 MHz splits a line by 1 mT. Vzz is the electric field gradient's principal value of largest size, and η is |Vxx − Vyy|/|Vzz|. In the methods other than HSE06, b and Vzz are from the principal values whose axes lie nearest to HSE06's. An atom's spin is the net spin, in electrons, of all the space that is nearer to it than to any other atom, so a vacancy's is shared among its neighbours. The parts by angular momentum are those within its PAW sphere, which misses much of a diffuse orbital and can take in some of a neighbour's. Places are in Å from the defect's middle. They and the axes are in the Cartesian frame of the primitive cell below. A small v is a vacancy.", "notes": ["The quadrupole coupling of Li may be somewhat too large. "], "structure_in_HSE06": {"in_words": "One Li lies on a 4-fold site of Zn, with 3 O at 1.88 to 1.90 Å. One Li lies on a 4-fold site of Zn, with 4 O at 1.92 to 2.04 Å. Those two atoms are 3.54 Å apart.", "atoms_as_element_x_y_z_spin": ["Li -1.77 0.03 0.02 0.01", "Li 1.77 -0.03 -0.02 0.00", "O -1.56 1.75 -0.71 0.01", "O -1.56 -0.12 1.88 0.01", "O -3.15 -1.05 -0.71 0.01", "O 1.69 1.76 -0.71 0.00", "O 1.69 -0.12 1.91 0.00", "O 3.27 -1.06 -0.72 0.03", "O 0.27 -1.16 -0.79 0.87"]}, "spin_on_all_atoms_by_element": {"HSE06": {"Li": 0.01, "O": 0.98, "Zn": 0.01}, "DD-PBE0": {"Li": 0.01, "O": 0.98, "Zn": 0.02}, "r²SCAN": {"Li": 0.0, "O": 0.93, "Zn": 0.07}, "PBEsol": {"Li": 0.0, "O": 0.87, "Zn": 0.12}, "PBEsol on the mesh": {"Li": 0.0, "O": 0.88, "Zn": 0.12}}, "isotopes": {"⁷Li": {"I": "3/2", "γ/2π_MHz/T": 16.548, "Q_barn": -0.04, "natural_abundance_percent": 92.41, "tests_on_radicals": {"with s-like spin": {"all_electron_a_in_HSE06_MHz": 385, "VASP's_error_percent": {"HSE06": -5, "r²SCAN": -7, "PBEsol": -4}}}}, "¹⁷O": {"I": "5/2", "γ/2π_MHz/T": -5.774, "Q_barn": -0.0256, "natural_abundance_percent": 0.038, "tests_on_radicals": {"with s-like spin": {"all_electron_a_in_HSE06_MHz": -275, "VASP's_error_percent": {"HSE06": 3, "r²SCAN": 15, "PBEsol": 6}}, "with pure p spin": {"all_electron_a_in_HSE06_MHz": -58.8, "VASP's_error_percent": {"HSE06": 5, "r²SCAN": 69, "PBEsol": 19}}, "VASP's_error_in_b_in_HSE06_percent": 2}}, "⁶⁷Zn": {"I": "5/2", "γ/2π_MHz/T": 2.669, "Q_barn": 0.122, "natural_abundance_percent": 4.1, "tests_on_radicals": {"with s-like spin": {"all_electron_a_in_HSE06_MHz": 577, "VASP's_error_percent": {"HSE06": -2, "r²SCAN": -1, "PBEsol": 0}}, "VASP's_error_in_b_in_HSE06_percent": 3}}}, "about_the_shells": "No symmetry was imposed on the runs. The approximate point group has those of the crystal's operations that keep the nearby atoms within 0.07 Å (0.2 Å in a flexible network, if its bonds match), and the main spins and their couplings within 15%, in HSE06 or on a mesh if one was run. Spins and tensors are averaged over it, since the supercell and its k-point often have less symmetry than the defect. Where they split like nuclei by more than that, the group found is too low. A shell is the nuclei of one element that lie about as far from the defect's middle and whose principal values match within about 5% of the largest, by symmetry or by chance. Its values are their mean, and its place, neighbours and axis are those of one of them. Only the defect's own atoms, those with the most spin and the most strongly coupled are given, and none that lies nearly as close to the defect's image in the next cell. The values are for one frozen structure, whose spin can be gathered on fewer atoms than ESR finds. A real centre that hops or tunnels between like distortions shows their average, and one on another of the host's sites may differ.", "approximate_point_group": "C1", "shells": [{"nucleus": "⁷Li", "count": 1, "role": "the defect's own", "place_Å": "1.77 -0.03 -0.02", "from_the_nearest_atom_with_the_most_spin_Å": 2.04, "neighbours": "4 O at 1.92 to 2.04 Å", "spin_on_each_atom": {"HSE06": -0.001, "DD-PBE0": -0.001, "r²SCAN": -0.003, "PBEsol": -0.001, "PBEsol on the mesh": -0.001}, "isotropic_a_MHz": {"HSE06": -2.6, "DD-PBE0": -2.69, "PBEsol": -1.89, "PBEsol on the mesh": -2.23}, "axial_b_MHz": {"HSE06": 2.84, "DD-PBE0": 2.8, "r²SCAN": 1.92, "PBEsol": 1.32, "PBEsol on the mesh": 1.4}, "principal_values_in_HSE06_MHz": [-5.82, -5.07, 3.09], "axis_of_b_in_HSE06": "0.69 0.60 0.41", "quadrupole_coupling_eQVzz/h_MHz": {"HSE06": -0.17, "DD-PBE0": -0.17, "r²SCAN": -0.13, "PBEsol": -0.09, "PBEsol on the mesh": -0.1}}, {"nucleus": "⁷Li", "count": 1, "role": "the defect's own", "place_Å": "-1.77 0.03 0.02", "from_the_nearest_atom_with_the_most_spin_Å": 2.49, "neighbours": "3 O at 1.88 to 1.90 Å", "spin_on_each_atom": {"HSE06": 0.008, "DD-PBE0": 0.008, "r²SCAN": 0.002, "PBEsol": 0.003, "PBEsol on the mesh": 0.004}, "isotropic_a_MHz": {"HSE06": -2.89, "DD-PBE0": -3.01, "PBEsol": -1.97, "PBEsol on the mesh": -2.33}, "axial_b_MHz": {"HSE06": 2.21, "DD-PBE0": 2.18, "r²SCAN": 1.48, "PBEsol": 1.02, "PBEsol on the mesh": 1.1}, "principal_values_in_HSE06_MHz": [-5.12, -5.1, 1.53], "axis_of_b_in_HSE06": "0.80 -0.49 -0.33", "quadrupole_coupling_eQVzz/h_MHz": {"HSE06": -0.39, "DD-PBE0": -0.38, "r²SCAN": -0.34, "PBEsol": -0.29, "PBEsol on the mesh": -0.29}, "η_in_HSE06": 0.12}, {"nucleus": "¹⁷O", "count": 1, "role": "the one with the most spin in HSE06", "place_Å": "0.27 -1.16 -0.79", "neighbours": "2 Zn at 1.98 to 1.99 Å and 1 Li at 2.04 Å", "spin_on_each_atom": {"HSE06": 0.869, "DD-PBE0": 0.857, "r²SCAN": 0.62, "PBEsol": 0.435, "PBEsol on the mesh": 0.464}, "spin_in_its_sphere_in_HSE06": {"s": 0.012, "p": 0.685}, "isotropic_a_MHz": {"HSE06": -46.7, "DD-PBE0": -44.8, "r²SCAN": -72.7, "PBEsol": -16.1, "PBEsol on the mesh": -16.7}, "core's_part_of_a_in_HSE06_MHz": 109, "axial_b_MHz": {"HSE06": -127, "DD-PBE0": -126, "r²SCAN": -91.4, "PBEsol": -61.8, "PBEsol on the mesh": -65.4}, "principal_values_in_HSE06_MHz": [-300, 81.1, 79.2], "axis_of_b_in_HSE06": "0.91 -0.34 -0.24", "quadrupole_coupling_eQVzz/h_MHz": {"HSE06": -14.7, "DD-PBE0": -14.5, "r²SCAN": -9.4, "PBEsol": -5.12, "PBEsol on the mesh": -5.7}, "η_in_HSE06": 0.23}, {"nucleus": "⁶⁷Zn", "count": 1, "place_Å": "0.07 -3.00 -0.06", "from_the_nearest_atom_with_the_most_spin_Å": 1.98, "neighbours": "4 O at 1.95 to 1.98 Å", "spin_on_each_atom": {"HSE06": 0.006, "DD-PBE0": 0.007, "r²SCAN": 0.013, "PBEsol": 0.016, "PBEsol on the mesh": 0.017}, "spin_in_its_sphere_in_HSE06": {"s": -0.005, "p": -0.007, "d": 0.018}, "isotropic_a_MHz": {"HSE06": -20.0, "DD-PBE0": -20.0, "r²SCAN": -21.5, "PBEsol": -16.2, "PBEsol on the mesh": -16.8}, "axial_b_MHz": {"HSE06": -1.94, "DD-PBE0": -2.05, "r²SCAN": -2.6, "PBEsol": -2.45, "PBEsol on the mesh": -2.54}, "principal_values_in_HSE06_MHz": [-23.9, -18.7, -17.5], "axis_of_b_in_HSE06": "0.35 0.15 0.93", "quadrupole_coupling_eQVzz/h_MHz": {"HSE06": 9.16, "DD-PBE0": 9.15, "r²SCAN": 7.63, "PBEsol": 6.58, "PBEsol on the mesh": 6.78}, "η_in_HSE06": 0.34}, {"nucleus": "⁶⁷Zn", "count": 1, "place_Å": "0.07 -1.04 -2.77", "from_the_nearest_atom_with_the_most_spin_Å": 1.99, "neighbours": "4 O at 1.94 to 1.99 Å", "spin_on_each_atom": {"HSE06": 0.007, "DD-PBE0": 0.009, "r²SCAN": 0.017, "PBEsol": 0.019, "PBEsol on the mesh": 0.021}, "spin_in_its_sphere_in_HSE06": {"s": -0.005, "p": -0.007, "d": 0.019}, "isotropic_a_MHz": {"HSE06": -19.3, "DD-PBE0": -19.3, "r²SCAN": -21.2, "PBEsol": -15.8, "PBEsol on the mesh": -16.5}, "axial_b_MHz": {"HSE06": 2.17, "DD-PBE0": 2.29, "r²SCAN": 3.12, "PBEsol": 2.91, "PBEsol on the mesh": 3.07}, "principal_values_in_HSE06_MHz": [-22.7, -20.1, -14.9], "axis_of_b_in_HSE06": "0.65 -0.34 0.68", "quadrupole_coupling_eQVzz/h_MHz": {"HSE06": 9.47, "DD-PBE0": 9.31, "r²SCAN": 5.28, "PBEsol": 2.79, "PBEsol on the mesh": 3.17}, "η_in_HSE06": 0.18}, {"nucleus": "¹⁷O", "count": 1, "place_Å": "3.27 -1.06 -0.72", "from_the_nearest_atom_with_the_most_spin_Å": 3.0, "neighbours": "3 Zn at 1.93 to 1.94 Å and 1 Li at 1.95 Å", "spin_on_each_atom": {"HSE06": 0.034, "DD-PBE0": 0.036, "r²SCAN": 0.056, "PBEsol": 0.055, "PBEsol on the mesh": 0.057}, "spin_in_its_sphere_in_HSE06": {"s": 0.001, "p": 0.031}, "isotropic_a_MHz": {"HSE06": -6.7, "DD-PBE0": -6.55, "r²SCAN": -9.13, "PBEsol": -4.09, "PBEsol on the mesh": -4.17}, "core's_part_of_a_in_HSE06_MHz": 5.02, "axial_b_MHz": {"HSE06": -6.1, "DD-PBE0": -6.46, "r²SCAN": -9.71, "PBEsol": -9.04, "PBEsol on the mesh": -9.14}, "principal_values_in_HSE06_MHz": [-18.9, -0.68, -0.51], "axis_of_b_in_HSE06": "1.00 0.05 0.08", "quadrupole_coupling_eQVzz/h_MHz": {"HSE06": 2.55, "DD-PBE0": 2.55, "r²SCAN": 2.29, "PBEsol": 2.24, "PBEsol on the mesh": 2.33}, "η_in_HSE06": 0.2}, {"nucleus": "¹⁷O", "count": 1, "place_Å": "1.69 -3.88 -0.72", "from_the_nearest_atom_with_the_most_spin_Å": 3.06, "neighbours": "4 Zn at 1.95 to 1.99 Å", "spin_on_each_atom": {"HSE06": 0.021, "DD-PBE0": 0.023, "r²SCAN": 0.036, "PBEsol": 0.036, "PBEsol on the mesh": 0.039}, "spin_in_its_sphere_in_HSE06": {"s": 0.001, "p": 0.02}, "isotropic_a_MHz": {"HSE06": -2.65, "DD-PBE0": -2.53, "r²SCAN": -3.98, "PBEsol": -1.17, "PBEsol on the mesh": -1.36}, "core's_part_of_a_in_HSE06_MHz": 3.39, "axial_b_MHz": {"HSE06": -4.19, "DD-PBE0": -4.46, "r²SCAN": -6.56, "PBEsol": -6.22, "PBEsol on the mesh": -6.46}, "principal_values_in_HSE06_MHz": [-11.0, 1.6, 1.49], "axis_of_b_in_HSE06": "-0.68 0.73 0.09", "quadrupole_coupling_eQVzz/h_MHz": {"HSE06": -0.43, "DD-PBE0": -0.46, "r²SCAN": -0.61, "PBEsol": -0.55, "PBEsol on the mesh": -0.56}, "η_in_HSE06": 0.63}, {"nucleus": "⁶⁷Zn", "count": 1, "place_Å": "3.29 -2.89 -0.09", "from_the_nearest_atom_with_the_most_spin_Å": 3.55, "neighbours": "4 O at 1.93 to 1.99 Å", "spin_on_each_atom": {"HSE06": -0.001, "DD-PBE0": -0.001, "r²SCAN": 0.001, "PBEsol": 0.003, "PBEsol on the mesh": 0.004}, "spin_in_its_sphere_in_HSE06": {"p": -0.001}, "isotropic_a_MHz": {"HSE06": -1.75, "DD-PBE0": -1.84, "r²SCAN": -3.93, "PBEsol": -3.67, "PBEsol on the mesh": -3.63}, "axial_b_MHz": {"HSE06": -0.1, "DD-PBE0": -0.11, "r²SCAN": -0.45, "PBEsol": -0.62, "PBEsol on the mesh": -0.6}, "principal_values_in_HSE06_MHz": [-1.94, -1.75, -1.56], "quadrupole_coupling_eQVzz/h_MHz": {"HSE06": -7.5, "DD-PBE0": -7.47, "r²SCAN": -7.17, "PBEsol": -7.22, "PBEsol on the mesh": -7.16}, "η_in_HSE06": 0.09}], "agreement_between_methods": {"about": "Each is against HSE06. The overlap is 1 − Σ|s − s′|/Σ(|s| + |s′|) over all atoms, and is 1 where their spins are the same. The counts and the mean are over the shells above that have a principal value of 5 MHz or more in HSE06, and the mean is of the changes' sizes, in the principal value whose axis lies nearest to that of HSE06's largest. DD-PBE0 has nearly HSE06's share of exact exchange in this host, so their agreement is little test.", "DD-PBE0": {"overlap_of_the_atoms'_spins": 0.99, "shells_with_the_same_sign_of_a": "7 of 7", "same_strongest_shell": true, "mean_change_in_the_largest_principal_value_percent": 2}, "r²SCAN": {"overlap_of_the_atoms'_spins": 0.75, "shells_with_the_same_sign_of_a": "5 of 5", "same_strongest_shell": true, "mean_change_in_the_largest_principal_value_percent": 29}, "PBEsol": {"overlap_of_the_atoms'_spins": 0.57, "shells_with_the_same_sign_of_a": "7 of 7", "same_strongest_shell": true, "mean_change_in_the_largest_principal_value_percent": 28}}, "host_crystal": {"space_group": "P6_3mc", "primitive_cell_Å": ["3.2354 0.0000 0.0000", "-1.6177 2.8020 0.0000", "0.0000 0.0000 5.2115"], "supercell_matrix": [[2, 4, -1], [1, -3, -1], [-4, -3, -1]], "nearest_image_Å": 12.4}, "run_times": ["a rough start in PBEsol or PBEsol+U, an HSE06 relaxation, and the couplings in HSE06 and then in the three other methods, and in PBEsol on a mesh, in VASP (140 atoms): 4,719 s on 32 vCPUs (AMD EPYC)."]}